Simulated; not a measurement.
{"formula": "C13H12ClNO", "space_group": "P-1", "property": "relaxed structure and formation energy", "method": {"name": "r²SCAN+rVV10", "program": "dft", "known_error": "On molecular and organic crystals with hydrogen in our tests, none with a Hubbard U, it put 14 formation energies 0.1 eV per atom below their measured enthalpies, and made volumes 5% too small, on average. Its competing phases and elements may have used any of our builds. Put on one zero, their energies agreed within 0.13 meV per atom in nine of ten, but about one magnetic run in fifty ended in another state."}, "notes": ["The hull is built from a list of measured and predicted phases of these elements, in the same method. Most of those were relaxed by a learned potential and then loosely by DFT, which in a few left the potential's cell as it was.", "The formation energy leaves out zero-point energy, which matters with so much hydrogen, and in our tests those of compounds rich in N–H bonds lay 0.06 to 0.19 eV per atom below their measured enthalpies.", "The cohesive energy is relative to free atoms, and not to free molecules.", "An organic compound can lie far above the hull and still keep, since its bonds change only over high barriers.", "The groups are judged by their atoms' distances, and leave out bonds to metals.", "A label such as C1 counts that element's sites, in the structure's order.", "The formation energy is relative to graphite, H₂ molecules, O₂ molecules, N₂ molecules and Cl₂ molecules.", "Our list of phases has no other structure of this formula, so none was compared.", "In a crystal of molecules, the gap in r²SCAN+rVV10 was typically 35 to 45% narrower than by G₀W₀ in our tests."], "structure": {"cell": {"a": 5.487, "b": 7.69, "c": 12.9, "alpha": 84.05, "beta": 89.05, "gamma": 87.74}, "sites": [["C", "2i", 0.0263, 0.2243, 0.3973], ["C", "2i", 0.0971, 0.7917, 0.8093], ["C", "2i", 0.1175, 0.125, 0.2307], ["C", "2i", 0.1803, 0.1334, 0.3335], ["C", "2i", 0.1893, 0.6948, 0.6402], ["C", "2i", 0.2057, 0.6209, 0.1482], ["C", "2i", 0.2285, 0.6316, 0.2543], ["C", "2i", 0.2505, 0.7017, 0.7439], ["C", "2i", 0.3422, 0.6841, 0.9619], ["C", "2i", 0.3678, 0.7014, 0.0759], ["C", "2i", 0.4148, 0.197, 0.7809], ["C", "2i", 0.4201, 0.7221, 0.2894], ["C", "2i", 0.4427, 0.2048, 0.8878], ["H", "2i", -0.0004, 0.807, 0.9598], ["H", "2i", 0.0584, 0.5482, 0.1205], ["H", "2i", 0.0996, 0.5687, 0.3089], ["H", "2i", 0.2352, 0.0523, 0.1807], ["H", "2i", 0.2323, 0.0127, 0.9342], ["H", "2i", 0.3076, 0.6235, 0.59], ["H", "2i", 0.2637, 0.1272, 0.754], ["H", "2i", 0.2975, 0.5492, 0.951], ["H", "2i", 0.3476, 0.0698, 0.3639], ["H", "2i", 0.4176, 0.635, 0.7721], ["H", "2i", 0.4407, 0.7302, 0.3721], ["H", "2i", 0.5149, 0.7099, 0.9211], ["O", "2i", 0.2866, 0.1251, 0.9588], ["N", "2i", 0.154, 0.8069, 0.9143], ["Cl", "2i", 0.1083, 0.2393, 0.5257]], "relaxed_in": "r²SCAN+rVV10", "before_relaxation": {"source": "a measured one from the Crystallography Open Database", "space_group": "P-1", "cell": {"a": 5.584, "b": 7.949, "c": 13.023, "alpha": 86.87, "beta": 89.12, "gamma": 88.65}, "sites": [["C", "2i", 0.0247, 0.2265, 0.3935], ["C", "2i", 0.0997, 0.789, 0.8104], ["C", "2i", 0.1056, 0.1313, 0.2263], ["C", "2i", 0.1691, 0.1373, 0.3277], ["C", "2i", 0.1794, 0.6947, 0.6411], ["C", "2i", 0.2158, 0.624, 0.1421], ["C", "2i", 0.2407, 0.6367, 0.2467], ["C", "2i", 0.2429, 0.7015, 0.7433], ["C", "2i", 0.341, 0.6848, 0.9587], ["C", "2i", 0.3691, 0.7033, 0.0715], ["C", "2i", 0.4182, 0.193, 0.7857], ["C", "2i", 0.4239, 0.7272, 0.2814], ["C", "2i", 0.4482, 0.2022, 0.8911], ["H", "2i", 0.032, 0.804, 0.9527], ["H", "2i", 0.0924, 0.5604, 0.1185], ["H", "2i", 0.1338, 0.5842, 0.2928], ["H", "2i", 0.2035, 0.0722, 0.1817], ["H", "2i", 0.252, 0.031, 0.94], ["H", "2i", 0.2768, 0.6361, 0.596], ["H", "2i", 0.2921, 0.1332, 0.7609], ["H", "2i", 0.2942, 0.5707, 0.9472], ["H", "2i", 0.3076, 0.0819, 0.3515], ["H", "2i", 0.3824, 0.6469, 0.7666], ["H", "2i", 0.4426, 0.7351, 0.3519], ["H", "2i", 0.4936, 0.7038, 0.9239], ["O", "2i", 0.2932, 0.1263, 0.9607], ["N", "2i", 0.1596, 0.8048, 0.9148], ["Cl", "2i", 0.1057, 0.2375, 0.5208]]}}, "values": {"formation_energy_eV_per_atom": -0.114, "energy_above_hull_meV_per_atom": 221, "cohesive_energy_eV_per_atom": 5.01, "band_gap_eV": 3.57, "gap_is_direct": false, "least_direct_gap_eV": 3.6, "density_g_per_cm3": 1.43, "volume_Å3_per_atom": 9.66, "magnetic_order": "none", "covalent_groups_of_non_metals_per_formula_unit": {"C13H12ClNO": 1}, "dimensions_of_bonding": 0, "is_polar": false, "nearest_neighbours_Å": {"H–O": 1.01, "H–N": 1.02, "C–H": 1.08, "C–O": 1.36, "C–C": 1.38, "C–Cl": 1.74}, "neighbours": {"C1": "2 C at 1.39 Å (121° apart) and 1 Cl at 1.74 Å", "C2": "2 C at 1.40 Å and 1 N at 1.41 Å", "C3, C4, C5, C6, C7, C8, C11 and C12": "1 H at 1.08 to 1.09 Å and 2 C at 1.38 to 1.40 Å (C–C–C 119 to 122°)", "C9": "2 H at 1.09 and 1.10 Å (107° apart), 1 N at 1.47 Å and 1 C at 1.50 Å (N–C–C 112°)", "C10": "3 C (1 at 1.39, 1 at 1.40 and 1 at 1.50 Å)", "C13": "1 O at 1.36 Å and 2 C at 1.40 Å", "H1": "1 N at 1.02 Å, facing 1 O at 1.96 Å (N–H···O 165°)", "H2, H3, H4, H6, H7, H8, H9, H10, H11 and H12": "1 C at 1.08 to 1.10 Å", "H5": "1 O at 1.01 Å, facing 1 N at 1.70 Å (O–H···N 170°)", "O": "1 H at 1.01 Å and 1 C at 1.36 Å", "N": "1 H at 1.02 Å and 2 C at 1.41 and 1.47 Å (C–N–C 117°)", "Cl": "1 C at 1.74 Å"}, "lowest_mixture_of_other_formulas": [{"formula": "C", "share_of_atoms": 0.411}, {"formula": "CH4", "space_group": "I-43m", "share_of_atoms": 0.268, "formation_energy_eV_per_atom": -0.258, "structure_is_from": "the Materials Project"}, {"formula": "NH4Cl", "space_group": "P-43m", "share_of_atoms": 0.214, "formation_energy_eV_per_atom": -0.706, "structure_is_from": "the Materials Project"}, {"formula": "H2O", "space_group": "R-3", "share_of_atoms": 0.107, "formation_energy_eV_per_atom": -1.067, "structure_is_from": "the Materials Project"}], "energy_above_that_mixture_meV_per_atom": 221}, "measured": ["Measured at 298 K: a = 5.584 Å, b = 7.949 Å, c = 13.023 Å, α = 86.87°, β = 89.12° and γ = 88.65° (Chen, Acta Crystallographica E, 2011; COD 2231266). The relaxed volume is 6.2% smaller. In the measured cell, the relaxed fractional coordinates put every atom but H within 0.13 Å of its measured place, and every H within 0.31 Å. A measured place of H is often rough, above all where it was found with X-rays, which hardly see H and put it too near the atom that it is bonded to."], "notes_on_the_results": {"notes": ["DFT reaches this structure both by itself and after a learned potential has taken the relaxation's first steps. No distortion of lower symmetry was looked for, except any that an order of spins or orbitals brings, so the crystal may be unstable against one.", "Its volume ends 6% smaller than in the measured structure from which it began. The calculation leaves out thermal and zero-point expansion.", "The strongest bonds, judged by their lengths, form separate C₁₃H₁₂ONCl groups, and the shortest contact between those is H–N at 1.70 Å. Between atoms other than H it is O–N at 2.70 Å.", "No moments survive from a start with parallel spins.", "The band gap is indirect, from Γ to the zone-boundary point k = (0.5, 0, 0.5). The least direct gap lies at a point near k = (0.47, 0, −0.21). Here k is in the reciprocal axes of the conventional cell."]}, "run_times": {"relaxation_and_ground_state": ["The learned potential PET-MAD, first guess at the structure, which DFT may not use (56 atoms): 29 s on 4 vCPUs (AMD EPYC).", "r²SCAN+rVV10 single point, 2 runs (56 atoms, 16 k-points, spin-polarised): 8 to 17 s each on 16 vCPUs.", "r²SCAN+rVV10 relaxation, 4 runs (56 atoms): from 24 s (12 k-points, 11 steps) to 62 s (16 k-points, 15 steps) on 16 vCPUs (Intel Xeon), summing to 2.4 min.", "r²SCAN+rVV10 single point with band energies, 3 runs (56 atoms, 18 k-points): from 11 s (bands at 15 k-points) to 34 s (bands at 109 k-points) on 16 vCPUs (Intel Xeon), summing to 64 s.", "Together these used 65 vCPU-minutes."]}}